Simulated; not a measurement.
{"formula": "VP4O12", "space_group": "P2_1", "property": "magnetic ordering temperature, exchange couplings and magnons", "method": {"name": "r²SCAN+U (U = 1 eV on V) fit to collinear orders' energies, with a classical Monte Carlo", "program": "The DFT code and UppASD 6.0.2", "known_error": "On oxides and fluorides with a U it was mostly too low, and came within a quarter of the measured ordering temperature for 7 of 9 in our first test but only 1 of 11 in a second, where it gave 0.1 to 2 times the measured one, and it was far too high for a ferromagnetic iodide."}, "notes": ["These values belong to the calculated collinear order, which may well not be the real one, and another order would have others.", "The couplings are from the energies of collinear orders, with the relaxed crystal held. 13 runs were made, in cells of up to 68 atoms. The k-meshes have 10 to 20 points.", "The model leaves out anisotropy, which can hold a collinear order against a small gain.", "The Curie–Weiss temperature is much rougher than an ordering temperature, and can have the wrong sign where couplings compete.", "A coupling's neighbours are the number of such pairs that an atom of its first site has, on average.", "With the same couplings, quantum spins S would have mean-field and Curie–Weiss temperatures (S + 1)/S times as large as these classical ones.", "With a U the couplings and magnons may still be too strong. Classical spins order too low, which can hide that in the temperature.", "The remaining notes are on the crystal's structure and ground state.", "r²SCAN+U can choose the wrong magnetic order, or give one to a crystal that really has none.", "A U can give moments to a compound with one d electron that really has none, as it does the metal SrVO₃, and VO₂, whose ions really pair."], "caution": "Some of these results are doubtful; see the notes after them.", "structure": {"cell": {"a": 5.126, "b": 13.47, "c": 7.275, "beta": 101.19}, "sites": [["V", "2a", 0.0034, -0.0005, 0.0054], ["P", "2a", 0.2811, 0.5947, 0.3723], ["P", "2a", 0.3802, 0.9479, 0.4038], ["P", "2a", 0.4745, 0.3623, 0.9333], ["P", "2a", 0.48, 0.138, 0.9419], ["O", "2a", 0.1315, 0.6823, 0.4038], ["O", "2a", 0.1327, 0.5118, 0.2455], ["O", "2a", 0.1442, 0.9887, 0.2601], ["O", "2a", 0.2057, 0.3776, 0.9803], ["O", "2a", 0.2133, 0.1223, 0.9916], ["O", "2a", 0.2932, 0.5802, 0.9457], ["O", "2a", 0.302, 0.9233, 0.9603], ["O", "2a", 0.3324, 0.9008, 0.5728], ["O", "2a", 0.4224, 0.542, 0.5594], ["O", "2a", 0.4411, 0.7509, 0.0285], ["O", "2a", 0.4596, 0.3773, 0.7161], ["O", "2a", 0.4666, 0.1186, 0.7266]], "relaxed_in": "r²SCAN+U (U = 1 eV on V)", "starting_structure": "a calculated one from the Alexandria database"}, "values": {"curie_temperature_K": null, "mean_field_temperature_K": null, "curie_weiss_temperature_K": -2.9, "model_keeps_the_order": false, "magnon_bandwidth_meV": null, "mean_spins_with_what_they_induce_μB": {"V": 1.0}, "chief_couplings": [{"pair": "V–V", "distance_Å": 5.13, "neighbours": 2, "J_meV": -0.37}, {"pair": "V–V", "distance_Å": 6.74, "neighbours": 2, "J_meV": -0.03}, {"pair": "V–V", "distance_Å": 7.28, "neighbours": 2, "J_meV": 0.0}, {"pair": "V–V", "distance_Å": 8.05, "neighbours": 2, "J_meV": 0.01}, {"pair": "V–V", "distance_Å": 8.45, "neighbours": 2, "J_meV": 0.02}]}, "ground_state": {"method": "r²SCAN+U", "program": "dft", "energy_above_hull_meV_per_atom": 20, "magnetic_order": "ferromagnetic", "kind_of_order_is_decided_in_this_method": false}, "notes_on_the_results": {"notes": ["They are fitted to E = −Σ J e·e over pairs of unit vectors, so a positive J favours parallel spins. There are 5 couplings, out to 8.5 Å, which take in those of longer bonds. The fit misses the energies by 0.00 meV per spin, where those energies span 0.83 meV per spin. One of the orders lies 0.81 meV per spin below the calculated order.", "All of one atom's couplings add up to: V −0.76 meV.", "Cooled in UppASD, the model ends in another collinear order, 0.81 meV per spin below this order. In that state the V–V pairs at 5.13 Å that are parallel in this order have a mean cosine of −1.00, and the V–V pairs at 6.74 Å that are parallel in this order have a mean cosine of −1.00.", "In a classical Monte Carlo (UppASD) the cooled state orders at 1.3 K, against 3.3 K in mean field. Since that state isn't the collinear order that was calculated, neither of its temperatures is given as a value. In one direction its order has next to no stiffness, since its layers or chains are hardly coupled or since couplings cancel, and a lone layer or chain of such spins never quite orders. So the Monte Carlo's figure is only an estimate: the temperature at which the order spreads across the finite sample that was simulated, or across one of its layers. Whether and where the real crystal orders would depend on its anisotropy and on quantum fluctuations, which are left out.", "The remaining notes are on the crystal's structure and ground state.", "The magnetic order is undecided, since the lowest states are too close to rank with confidence.", "The gap depends on the order: in r²SCAN+U and on the same k-points, another state, with opposed spins and no net moment, has a gap that is 0.24 eV wider."]}, "run_times": {"this_property": ["r²SCAN+U single point, 13 runs (spin-polarised): from 19 s (34 atoms, 20 k-points) to 44 s (68 atoms, 12 k-points) on 16 vCPUs, summing to 7.8 min.", "UppASD, classical Heisenberg Monte Carlo temperature scan with the model's ground state (2 spins and 10 couplings per cell, supercells of some thousands of spins): 25 s on 16 vCPUs (Intel Xeon).", "Together these used 2.2 vCPU-hours."]}}